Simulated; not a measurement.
{"formula": "PtSi", "space_group": "Pnma", "property": "dilute substitutional solute", "of": {"solute": "Pd"}, "method": {"name": "r²SCAN supercell, relaxed in a fixed cell and corrected for its strain", "program": "dft", "known_error": "In pure non-magnetic metals, plain r²SCAN missed 22 measured heats of solution by 0.13 eV on average and up to 0.5, 32 changes of volume by 0.6 Å³ and up to 3.8, with transition metals' the worst, and 18 bindings with a vacancy by 0.07 eV and up to 0.2, and all three heats at saturation were 0.3 to 0.7 eV too high; no compound was checked."}, "notes": ["One atom of Pd took the place of one of Pt or Si in a supercell of 64 atoms that repeats every 10.9 Å, and the atoms were relaxed in the fixed cell. Each of two unlike sites was calculated.", "No site between the atoms was calculated. Each relaxation kept its starting symmetry, so a lower form with less would have been missed. Zero-point motion and the entropy of vibrations are left out.", "The values leave out spin–orbit coupling."], "values": {"replaces": "Pt", "heat_of_solution_from_its_element_eV": -1.1, "chemical_potential_of_the_replaced_atom_for_that_heat_from_its_element_eV": -1.38, "heat_of_solution_at_saturation_eV": -0.02, "change_of_volume_Å3_per_solute_atom": -0.9}, "structure": {"cell": {"a": 5.616, "b": 3.61, "c": 5.95}, "sites": [["Pt", "4c", 0.0069, 0.25, 0.1938], ["Si", "4c", 0.3223, 0.25, 0.9176]], "relaxed_in": "r²SCAN", "starting_structure": "a measured one from the Crystallography Open Database"}, "ground_state": {"method": "r²SCAN", "program": "dft", "energy_above_hull_meV_per_atom": 0, "magnetic_order": "none"}, "notes_on_the_results": {"notes": ["Its heat of solution on Pt is −1.10 eV, counted from fcc Pd (space group Fm-3m, ferromagnetic in r²SCAN, unlike the real metal; the moments lower it by about 10 meV per atom), so dissolving it gives off heat. That is for the growth of the host that favours the solute most, with a chemical potential, counted from the element at 0 K, of −1.38 eV for Pt, in equilibrium with elemental Si. It would be −0.37 eV on Si, in the growth that favours each. At saturation the heat on Pt is −0.02 eV, with chemical potentials, counted from the elements at 0 K, of −0.97 eV for Pd and −1.26 eV for Pt, in equilibrium with solid PdPt₃Si₄ (structure by analogy). With little or no cost even then, it may dissolve far beyond the dilute limit, or form a compound that isn't listed.", "Relaxing moves the nearest atoms: 6 Si by under 0.01 Å on average; 2 Pt by 0.02 Å inwards on average. By the cell's stress and the host's bulk modulus, each atom of Pd would shrink the crystal by 0.9 Å³, or 6% of a mean atom's volume. The Pd has next to no moment."]}, "run_times": {"this_property": ["Choice of a supercell: 3 s on 16 vCPUs (Intel Xeon).", "r²SCAN single point, 3 runs (8 atoms, 1,152 k-points): 19 to 21 s each on 4 vCPUs (AMD EPYC), summing to 59 s.", "r²SCAN single point, 4 runs (64 atoms): from 53 s (16 k-points, spin-polarised) to 3.1 min (144 k-points) on 16 vCPUs (AMD EPYC), summing to 7.4 min.", "r²SCAN relaxation in a fixed cell, 4 runs (64 atoms, 16 k-points): from 42 s (5 steps) to 60 s (6 steps) on 16 vCPUs (AMD EPYC), summing to 3.1 min.", "Together these used 2.9 vCPU-hours.", "Its runs, timed or not, include those on the perfect crystal, but not any shared ones behind its elements' energies and its competing phases."]}}